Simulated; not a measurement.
{"material": "amorphous SiO₂/largely crystalline HfO₂ with an oxide layer of 75% La and 25% Dy", "family": "dipole layers between amorphous silica and largely crystalline hafnia", "design": {"dopant": "La", "codopant": "Dy", "share": 25}, "added_cations_1e14_per_cm2": {"Dy": 1.81, "La": 5.44}, "method": "Learned potentials made this structure. NEP89 quenched the two films, and PET-MAD relaxed them, and then, with every mass set to 25 u, melted the middle of the stack at 5000 K, held it at 3200 K for 4.5 ps, cooled it to 1400 K in 9 ps and then to 100 K, and relaxed it. r²SCAN in our DFT code at 500 eV (PAW, Γ point, dipole correction) then relaxed it for up to 12 steps, towards 0.12 eV/Å. Atoms tagged 0 stayed where the potentials put them, and those tagged 2 moved as one body. The undoped stacks' and crystalline oxides' values were calculated beforehand in our DFT code, with the same PAW files. A threshold shift is the vacuum step of a blank, which is the same stack with a layer of HfO₂, less this stack's. The learned potential is poor for open 4f shells, so it melted Y in place of Dy, and only the DFT relaxation tells the two apart. There Dy is trivalent, with its 4f electrons held in the core, so their levels are left out of the gap.", "check_against_measurements": "This method missed its check: for six elements, differences between mean shifts were 0.32 V off, where 0.25 was allowed and predicting no change gives 0.44. That supports a large change's direction, and not its size. The other quantities are unchecked. Measured with Dy alone, in other stacks: about −0.25 V from a 1 nm cap, of which an unknown share reached the interface (Van Elshocht et al., Journal of Vacuum Science and Technology B 27, 209, 2009).", "limits": "There is no silicon channel, gate metal or fixed charge, and the layer was put at the interface by hand. The potentials have no explicit long-range electrostatics. PET-MAD's energies favour large dipoles more than r²SCAN's do, so it probably exaggerates differences between layers. The slab's free faces can set its gap. The melt's height is fixed by an assumed volume for each oxide, which the added thickness mostly repeats.", "note": "This is one small glass. Its step scatters from glass to glass by 0.6 to 1.2 V, depending on the layer, so only the mean of many is a prediction. A state's shares are as our DFT code divides it among the atoms, and another division would give other shares.", "caution": "Some of these results are doubtful; see the notes after them.", "zero_of_the_shifts": "The blank only adds HfO₂ to HfO₂, which should shift nothing, yet its vacuum step lies 0.26 ± 0.05 V from that of the stack with no layer, for an unknown cause. So the zero of these shifts is unsure by about that much, and those from the blank were mostly more negative than the measured ones.", "threshold_shift_of_all_cells_V": {"mean": -0.62, "standard_error": 0.06, "cells": 127, "mean_from_the_stack_with_no_layer": -0.359}, "r2SCAN": {"vacuum_step_hafnia_less_silica_eV": -1.765, "slab_gap_eV": 3.394, "highest_filled_state_shares": {"O": 0.89, "Si": 0.02, "Hf": 0.0, "La": 0.08, "Dy": 0.0}, "lowest_empty_state_shares": {"O": 0.39, "Si": 0.0, "Hf": 0.61, "La": 0.0, "Dy": 0.0}, "threshold_shift_V": 0.758, "largest_force_left_eV_per_angstrom": 0.21, "dopants": {"Dy": {"effective_coordination_number": 6.1, "oxygen_bond_angstrom": 2.313, "share_of_its_oxygens_on_Si": 0.31, "share_of_its_oxygens_on_Hf": 0.85}, "La": {"effective_coordination_number": 4.34, "oxygen_bond_angstrom": 2.373, "share_of_its_oxygens_on_Si": 0.52, "share_of_its_oxygens_on_Hf": 0.48}}, "Si_O_Si_bridges": 42, "oxygens_on_one_Si": 13, "O_O_bonds": 0}, "structure_from_the_learned_potentials": {"cell_angstrom": [10.5, 10.5, 29.0], "elements": "O Si O Si O O O O O O Si O Si O O O O Si O Si O O O Si O O Si O O O O Si Si Si O O Si O Si O O O O O O O Si Si Si O Si O Si Si O Si O O O O Si O Si Si O O O O O O Si O O Hf O O Hf Hf Hf Hf O Hf O O Hf O Hf Hf Hf Hf O Hf O O O Hf O O Hf Hf O O O O O O O O O O O Hf Hf O O O O O Hf O Hf Hf O Hf Hf O O O Hf O O O O O O O Hf O O O O O O O O O O La La La Dy Dy O O La O O O O La O O O La", "tags": "01110011101001001010010001100110000011100011000111010000011110111111101121121222211212222111122112211222212212121121222121121112222112111112121111111111111111111111", "positions_angstrom": [[3.092, 1.121, 7.445], [0.083, 7.972, 11.127], [2.722, 5.523, 9.825], [5.651, 7.769, 10.182], [2.183, 6.984, 5.654], [3.866, 6.94, 7.695], [1.685, 2.273, 9.378], [10.243, 6.539, 10.473], [2.825, 9.664, 12.16], [9.058, 6.115, 8.363], [2.788, 9.19, 10.609], [5.565, 9.463, 7.287], [1.804, 0.98, 8.411], [0.674, 4.487, 8.984], [3.583, 2.873, 5.631], [0.832, 9.074, 6.293], [9.325, 1.308, 9.796], [8.568, 6.41, 6.853], [2.248, 10.316, 9.539], [7.041, 9.083, 7.849], [3.903, 4.361, 7.928], [0.089, 7.912, 12.764], [1.005, 6.893, 7.966], [4.42, 4.039, 6.414], [9.868, 6.897, 5.964], [6.31, 7.594, 11.666], [6.65, 1.416, 11.527], [9.535, 0.22, 5.284], [8.294, 2.97, 7.914], [1.064, 3.876, 11.384], [4.236, 8.579, 10.216], [8.001, 0.454, 5.817], [0.483, 0.132, 6.019], [3.167, 1.306, 5.84], [6.786, 10.088, 5.079], [8.024, 4.979, 6.23], [5.194, 2.722, 16.255], [7.344, 5.292, 12.38], [8.127, 3.911, 12.054], [7.524, 7.674, 7.095], [7.779, 2.079, 5.639], [0.487, 0.898, 7.466], [6.771, 8.667, 9.389], [0.888, 1.985, 16.548], [7.997, 10.326, 7.346], [5.934, 3.531, 6.621], [3.774, 6.914, 6.05], [8.276, 2.514, 9.473], [1.975, 3.924, 9.948], [1.677, 8.011, 10.693], [7.532, 3.424, 6.562], [2.875, 6.499, 18.191], [3.947, 5.738, 8.801], [5.308, 9.598, 5.69], [4.627, 8.132, 5.339], [0.841, 7.464, 6.442], [4.285, 0.281, 5.272], [6.817, 1.973, 9.972], [7.828, 0.256, 11.672], [9.708, 9.208, 10.541], [9.357, 0.247, 11.051], [4.343, 5.45, 5.586], [0.063, 5.968, 8.961], [6.335, 6.494, 12.849], [8.586, 3.771, 10.51], [1.054, 5.285, 13.719], [7.962, 4.753, 16.298], [5.304, 6.267, 9.613], [0.008, 0.628, 12.104], [1.712, 0.873, 5.208], [0.626, 3.942, 12.896], [7.225, 2.655, 12.502], [3.796, 3.126, 21.914], [7.037, 4.927, 18.053], [10.218, 1.057, 19.28], [8.996, 8.372, 23.868], [3.813, 10.16, 16.276], [10.293, 3.121, 23.497], [2.382, 8.374, 22.396], [5.045, 3.122, 23.498], [6.516, 10.122, 22.106], [6.557, 1.345, 18.427], [5.404, 3.154, 17.888], [9.045, 6.621, 21.911], [8.952, 10.054, 19.778], [8.996, 1.374, 23.868], [10.293, 6.621, 23.496], [10.294, 10.121, 23.497], [7.63, 1.372, 22.393], [4.992, 6.335, 15.427], [2.7, 8.432, 20.267], [4.155, 3.282, 19.753], [5.29, 4.98, 19.718], [9.045, 10.121, 21.911], [3.747, 8.375, 23.872], [1.566, 4.92, 18.445], [5.106, 8.319, 19.496], [3.746, 4.878, 23.873], [2.38, 4.875, 22.397], [4.008, 6.664, 19.81], [4.959, 8.472, 15.982], [0.937, 4.872, 23.919], [3.746, 1.375, 23.871], [8.996, 4.873, 23.869], [1.268, 6.624, 22.108], [3.406, 3.36, 10.647], [9.046, 3.122, 21.91], [6.19, 8.371, 23.917], [7.824, 8.404, 20.336], [6.518, 3.121, 22.108], [0.451, 3.39, 19.19], [5.044, 10.121, 23.498], [1.442, 1.64, 18.389], [2.288, 9.338, 15.383], [6.189, 1.372, 23.919], [8.219, 4.84, 20.023], [1.267, 3.122, 22.109], [1.268, 10.124, 22.108], [7.631, 4.872, 22.393], [7.813, 1.368, 20.267], [2.38, 1.373, 22.397], [9.098, 6.858, 19.794], [10.154, 8.632, 19.182], [7.63, 8.372, 22.393], [3.85, 10.106, 19.737], [2.718, 4.844, 20.286], [5.146, 1.459, 19.893], [3.796, 10.123, 21.913], [5.044, 6.621, 23.497], [6.516, 6.621, 22.106], [3.796, 6.625, 21.913], [4.772, 4.106, 15.508], [5.105, 10.382, 17.928], [0.938, 8.372, 23.921], [0.249, 6.217, 19.013], [2.837, 3.218, 18.15], [9.17, 2.937, 19.841], [5.642, 6.206, 17.317], [7.946, 6.758, 18.196], [0.938, 1.371, 23.921], [2.557, 10.283, 17.987], [6.189, 4.871, 23.919], [2.599, 1.319, 20.199], [7.742, 10.207, 18.17], [9.118, 0.545, 15.096], [4.774, 6.218, 13.261], [1.405, 2.762, 13.727], [1.193, 8.097, 17.48], [0.246, 10.047, 14.164], [2.902, 1.645, 11.77], [6.397, 8.396, 17.776], [2.302, 3.836, 15.447], [9.455, 3.926, 13.09], [10.232, 7.951, 15.768], [9.006, 2.47, 15.872], [5.158, 1.075, 11.908], [6.55, 1.826, 16.218], [0.843, 4.892, 16.586], [3.956, 1.688, 15.868], [2.479, 7.197, 13.244], [6.894, 6.865, 14.355], [3.056, 6.272, 15.272], [8.024, 2.899, 18.206], [9.305, 6.213, 14.906]]}, "structure_after_r2SCAN": {"cell_angstrom": [10.5, 10.5, 29.0], "elements": "O Si O Si O O O O O O Si O Si O O O O Si O Si O O O Si O O Si O O O O Si Si Si O O Si O Si O O O O O O O Si Si Si O Si O Si Si O Si O O O O Si O Si Si O O O O O O Si O O Hf O O Hf Hf Hf Hf O Hf O O Hf O Hf Hf Hf Hf O Hf O O O Hf O O Hf Hf O O O O O O O O O O O Hf Hf O O O O O Hf O Hf Hf O Hf Hf O O O Hf O O O O O O O Hf O O O O O O O O O O La La La Dy Dy O O La O O O O La O O O La", "tags": "01110011101001001010010001100110000011100011000111010000011110111111101121121222211212222111122112211222212212121121222121121112222112111112121111111111111111111111", "positions_angstrom": [[3.092, 1.121, 7.445], [0.069, 7.91, 11.058], [2.739, 5.579, 9.868], [5.682, 7.742, 10.148], [2.183, 6.984, 5.654], [3.866, 6.94, 7.695], [1.717, 2.253, 9.396], [10.299, 6.443, 10.444], [2.775, 9.732, 12.058], [9.058, 6.115, 8.363], [2.773, 9.187, 10.554], [5.565, 9.463, 7.287], [1.804, 0.98, 8.411], [0.761, 4.47, 8.864], [3.583, 2.873, 5.631], [0.832, 9.074, 6.293], [9.298, 1.216, 9.666], [8.568, 6.41, 6.853], [2.282, 10.281, 9.452], [7.041, 9.083, 7.849], [3.903, 4.361, 7.928], [0.123, 7.76, 12.668], [1.005, 6.893, 7.966], [4.42, 4.039, 6.414], [9.868, 6.897, 5.964], [6.464, 7.551, 11.551], [6.719, 1.394, 11.546], [9.535, 0.22, 5.284], [8.294, 2.97, 7.914], [1.053, 3.967, 11.291], [4.214, 8.461, 10.285], [8.001, 0.454, 5.817], [0.483, 0.132, 6.019], [3.167, 1.306, 5.84], [6.786, 10.088, 5.079], [8.024, 4.979, 6.23], [5.244, 3.088, 15.97], [7.604, 5.309, 12.394], [8.218, 3.864, 12.025], [7.524, 7.674, 7.095], [7.779, 2.079, 5.639], [0.487, 0.898, 7.466], [6.752, 8.699, 9.377], [0.934, 2.323, 16.352], [7.997, 10.326, 7.346], [5.934, 3.531, 6.621], [3.774, 6.914, 6.05], [8.276, 2.46, 9.445], [1.989, 3.895, 9.899], [1.648, 8.025, 10.575], [7.532, 3.424, 6.562], [3.1, 6.79, 17.816], [3.947, 5.738, 8.801], [5.308, 9.598, 5.69], [4.627, 8.132, 5.339], [0.841, 7.464, 6.442], [4.285, 0.281, 5.272], [6.82, 1.956, 9.987], [7.91, 0.265, 11.658], [9.665, 9.128, 10.49], [9.393, 0.205, 10.951], [4.343, 5.45, 5.586], [0.077, 5.926, 8.912], [6.501, 6.471, 12.743], [8.658, 3.694, 10.484], [1.163, 5.05, 13.661], [8.097, 4.977, 15.961], [5.33, 6.237, 9.58], [0.104, 0.629, 11.896], [1.712, 0.873, 5.208], [0.688, 3.745, 12.804], [7.246, 2.672, 12.499], [3.995, 3.486, 21.569], [7.199, 5.279, 17.675], [10.38, 1.413, 19.073], [9.196, 8.732, 23.524], [3.984, 10.521, 16.002], [10.492, 3.481, 23.152], [2.581, 8.734, 22.051], [5.244, 3.482, 23.153], [6.716, 10.482, 21.762], [6.699, 1.696, 18.129], [5.521, 3.477, 17.587], [9.245, 6.981, 21.566], [9.091, 10.393, 19.414], [9.195, 1.734, 23.524], [10.492, 6.981, 23.152], [10.494, 10.48, 23.153], [7.83, 1.732, 22.048], [4.967, 6.702, 15.126], [2.903, 8.771, 19.92], [4.303, 3.618, 19.422], [5.469, 5.302, 19.41], [9.244, 10.48, 21.566], [3.947, 8.734, 23.527], [1.716, 5.279, 18.165], [5.306, 8.657, 19.136], [3.946, 5.238, 23.528], [2.58, 5.235, 22.052], [4.236, 6.984, 19.439], [5.052, 8.816, 15.727], [1.137, 5.232, 23.574], [3.946, 1.735, 23.526], [9.196, 5.233, 23.524], [1.467, 6.984, 21.763], [3.426, 3.428, 10.632], [9.246, 3.482, 21.565], [6.389, 8.731, 23.572], [7.991, 8.747, 19.992], [6.718, 3.481, 21.763], [0.609, 3.749, 18.923], [5.244, 10.481, 23.153], [1.58, 1.97, 18.177], [2.308, 9.871, 15.365], [6.388, 1.731, 23.574], [8.385, 5.2, 19.675], [1.467, 3.482, 21.764], [1.467, 10.484, 21.764], [7.831, 5.232, 22.048], [7.955, 1.715, 19.934], [2.579, 1.733, 22.052], [9.263, 7.209, 19.427], [10.269, 8.986, 18.776], [7.83, 8.732, 22.049], [4.061, 10.43, 19.41], [2.914, 5.2, 19.953], [5.314, 1.809, 19.604], [3.995, 10.483, 21.568], [5.243, 6.981, 23.152], [6.716, 6.981, 21.761], [3.996, 6.984, 21.568], [4.702, 4.47, 15.314], [5.283, 10.729, 17.626], [1.138, 8.732, 23.576], [0.5, 6.598, 18.864], [2.956, 3.545, 17.809], [9.306, 3.294, 19.492], [5.77, 6.549, 17.001], [8.153, 7.08, 17.791], [1.138, 1.731, 23.576], [2.756, 10.677, 17.778], [6.388, 5.23, 23.574], [2.787, 1.731, 19.905], [7.905, 10.582, 17.809], [9.327, 0.551, 14.881], [4.959, 6.036, 12.999], [1.53, 2.569, 13.541], [1.452, 8.449, 17.198], [0.459, 9.95, 13.913], [3.061, 1.602, 11.724], [6.582, 8.722, 17.382], [2.299, 3.778, 15.342], [9.547, 3.71, 13.039], [10.412, 8.182, 15.588], [8.982, 2.487, 15.45], [5.26, 0.994, 11.986], [6.578, 2.162, 15.854], [1.002, 5.27, 16.325], [4.007, 2.047, 15.581], [2.661, 6.506, 12.443], [6.885, 7.054, 14.21], [3.097, 6.903, 14.626], [8.152, 3.214, 17.872], [9.652, 6.334, 14.789]]}, "notes_on_the_results": {"known_limit": "Where our DFT code holds a lanthanide's 4f shell in the core, it uses pslibrary's PAW files with an added f projector. That projector was set by agreement with VASP, so a repeat in VASP isn't wholly independent. "}, "run_times": ["melt and quench of 2 cells with the learned potential PET-MAD, 64 runs (164 atoms): 2,838 to 6,521 s each on 4 vCPUs (AMD EPYC, Intel Xeon).", "r²SCAN relaxation in our DFT code, 127 runs (164 atoms): 148 to 838 s each on 16 vCPUs (AMD EPYC, Intel Xeon).", "HSE06 single point in our DFT code, 4 runs (164 atoms): 502 to 893 s each on 16 vCPUs (AMD EPYC, Intel Xeon)."]}